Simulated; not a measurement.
{"film": "Mo5Si3", "face": "Mo₅Si₃(110)", "precursor": "Mo(N(CH3)2)4", "co_reactants": ["SiH3N(CH3)2"], "about": "A calculated cycle of thermal atomic layer deposition (ALD), in growth on one face of the film itself, so it says nothing of nucleation on another material. Its values are calculated, and use a measurement only where they say so. The precursor and the process may never have been tried, and volatility wasn't calculated. * marks an adsorbed species, (g) a gas and (s) a solid. Formulas show which atoms are joined, and no multiple bonds.", "caveat": "In rev-vdW-DF2's tests of this slab with Cl, CO and an adatom, a finer k-mesh than the energies' moved an energy of adsorption by up to 0.01 eV (0.7%), a wider cell (where the site was the same) by 0.010 eV (0.5%), and more held layers by 0.11 eV (5.8%), where the percentages are of those energies' mean size.", "series": ["Thermal ALD on Mo₅Si₃(110) with SiH3N(CH3)2, in which the metal's precursor changes", "Thermal ALD on Mo₅Si₃(110) from Mo(N(CH3)2)4, in which the co-reactant changes", "Thermal ALD from Mo(N(CH3)2)4 and SiH3N(CH3)2, in which the film or its face changes"], "method": {"slab": "The slab was cut from the crystal at rev-vdW-DF2's lattice (a = 9.661, c = 4.905 Å), and is 6.8 Å thick, with its lowest 39% of atoms held and Si outermost. In rev-vdW-DF2 it had the lowest surface energy of 18 endings of 3 low-index faces that aren't polar, each in its smallest cell, at chemical potentials midway between those of the film's equilibria with its two neighbouring solids.", "dft": "Plane-wave PAW DFT in our DFT code. Each adsorbed fragment and each step was calculated alone on a slab about 11 to 14 Å wide. Learned potentials proposed poses and paths, and rev-vdW-DF2 gave the structures and the adsorbates' harmonic vibrations. r²SCAN+rVV10, optB88-vdW and RPBE are single points on those. optB88-vdW is close kin to rev-vdW-DF2, so their agreement shows little. RPBE has no dispersion, and can leave a molecule unbound on those structures, which acts as a false barrier to its landing, so its kinetics means little for bulky precursors.", "network": "The steps were listed by rule: the loss of each ligand, the scissions of small fragments, chosen transfers of H and of ligands, and the ways to volatile products. A step outside that list may be faster. A metal complex or silane that any of our cycles doses is taken only in the pose in which it lands, even where a step makes it on the face. Some have a form that is lower by 0.2 to about 2 eV, so such a step can be far too slow. A larger ligand breaks down only by the one or two routes that a rough search with the learned potential PET-MAD found easiest, and takes H in one order. That choice matters: for one Ru precursor, adding other cycles' carbon fragments cut the growth 7 to 600 times, and the precursor's own deposition thousands of times.", "rates": "Harmonic transition-state theory, on the adsorbates' own modes less a saddle's lowest, with those under 50 cm⁻¹ raised to that, and ideal gases with their full entropy. There's no tunnelling, and equivalent paths count once. Diffusion and a molecule's landing in its adsorbed state are assumed to have no barrier. An atom joins or leaves a solid, with no barrier, as a bare adatom. On a flat face a lone one usually lies well above the solid, so the last ligand may leave more easily at a real step or island. A metal atom can also do so with one of the face's O, as at a kink, and in a further run with one halogen. Either can give etching, which may or may not be real. Where DFT's layers of a compound film's own elements, or of Al or Zn, gather into islands, atoms also pass straight between those and the solids, which can speed etching as well as growth, though a step's values are a lone adatom's. Other atoms first have to leave theirs.", "simulation": "Our own mean-field rate equations, with 15 sites a nm² and nothing fitted to measurements, ran from the clean face for up to 100 cycles. Residues can go on building up for thousands, so even a growth that isn't marked as still changing may later fall, or stop. By-products never return, one with a metal, Si or B but no C or H leaves no faster than its vapour pressure in that functional allows (where it isn't also a reactant, and the calculated solids and 100 Pa of O2 can make it up; RPBE's is often many powers of ten above the others', and can give false etching), and the face keeps its structure. In a cycle, residues stay on top and block the face, and a solid that their chemical potentials favour is only noted. The precursor was also run by itself, on the steps that all its cycles on this face share, and once more with its metal's carbides, nitrides, oxides and phosphides free to grow and one atomic layer of the film within reach. Any carbon of its own can also become graphite, with no barrier, in a third such run, and in no other. In those three its own O, and its N except on a nitride, are crowded as its other fragments are. No other solid has a surface of its own, so the model can miss the growth of an oxide that ends a real window. The cycles ended sooner only where they repeated exactly, or were very slow to integrate. Any others are marked as still changing if their deposit varied by over 5% plus 0.005 atoms a nm² in the last 30, unless they swing. A swing's mean can depend on the time steps. The metal and each calculated compound of the film's two elements can grow, with no barrier to nucleation or to mixing, though a bare metal atom reaches a compound only through its pure solid, and one atomic layer of the earlier film can react in each cycle, or in the whole of a reactant's run by itself. Many windows rest on that depth. Si or B that nothing takes up stays adsorbed, so its dose limits itself by assumption. Bare foreign adatoms that are under 1e-20 a site name no solid, unless the face also holds islands of them, or bare carbon chains.", "crowding": "A fragment's binding weakens as in DFT's layers of it, or of one with the same two or more atoms other than H, and steeply beyond the densest, which a small cell can make too sharp for a large ligand. Any other, and NH3, is raised by the layer's spreading pressure times its van der Waals footprint, and if it's volatile by at most its binding. Any attraction in DFT's layers is left out, unless single atoms gather into islands. A gas with a calculated vapour pressure counts as volatile above 1e-4 Pa, a sharp switch that can itself start or stop the growth. Only this cycle's own layers lend their curves, so another cycle on this face may crowd the same fragment differently. A molecule that may lie on top of the layer takes almost no room, so one that evaporates slowly can pile up past a layer. A metal complex's saddle is raised as its reactants are, and any other by the mean of its two sides. There are no hydrogen bonds between unlike species, so NH3 and H2O are hindered too much. In 5678 of our rev-vdW-DF2 calculations of a fragment or a saddle in a layer of another, made after this rule was chosen, the mean rise was 0.52 eV, and 0.80 eV by this rule, whose mean error was 0.50 eV (77% of the rises' mean size). 40% of those layers were of O, CO, Cl or F, and 75% on pure metals. A full layer can jam, since a step's products need their whole size in it, which can give a false lack of growth. Growth can be very sensitive to those sizes: making one residue 7% smaller cut one cycle's a hundredfold, and giving fragments that differ only in H their own sizes, in place of one, moved some onsets by over 200 K, in several functionals alike. The model also assumes that H crowds only H, that bare metal atoms crowd only each other, that a co-reactant's own O, N, halogen, Si, B, Al or Zn species crowd only each other (but for O beside a halide or oxide precursor), and that all the rest crowd each other. In DFT's layers those groups do crowd each other. The assumption stands in for a real layer's defects and for reactions on top of it, so the groups' amounts can add up to more than a real face holds. One further run has a single group. Where a layer was calculated in two cells, and its lone fragment binds more strongly in the wider one than in the narrower, that gain is left out, as is any smaller repulsion."}, "checks_against_measurements": ["This model missed our pass mark against published processes (70% of each outcome right, and temperatures within 50 K, better than guessing their median and 75% in order). So did an earlier version, whose cases guided its changes. It ran at its own doses, on flat faces, and is fitted to no case, but wasn't built blind to any. Growth counted, self-limited or not, at any temperature that the paper tried, unless one foreign solid stayed favoured. The figures are rev-vdW-DF2's. Its new cases are too few for a pass. Of 6 processes that grew the metal, it grew it in 3, but all of those are just old cases with one more dose. In 6 that grew an oxide or a nitride, it grew no metal, but nothing else either. For 7 precursors, its temperatures of decomposition were a mean 219 K from the published ones (42% of the absolute temperature; +162 K with its sign), or 120 K (23%; +40 K) if their carbon can become graphite, against 85 K for guessing their median. Many of the published ones are only upper bounds, and one is disputed. On the old cases, which are no test of the changes, it grew the metal in 19 of the 24 that did (RPBE in 4, and rev-vdW-DF2 in 2 if every adsorbate crowds every other), and wrongly in 3 of the 11 that didn't. It was off by 78 K (16%; +58 K) in 18 lowest reported temperatures of growth, against 47 K for guessing, and by 267 K (50%; +255 K) in 8 of decomposition, or 126 K (24%; +37 K) with graphite, against 86 K. Temperatures outside 50 to 650 °C count as those ends, and without graphite 9 of the 15 precursors didn't decompose below 650 °C. Most of the processes that grew the metal burn the ligands of Ru, Rh or Ir, and none confirms the model's growth from a chloride, or of a silicide or an aluminide.", "The model also missed our pass mark on published processes for Co, Cu, Ni, Pt, W and four nitrides, with no silicide or aluminide among them. They were listed beforehand, but the model was then changed after runs on closely related cycles, and a few weren't calculated. In rev-vdW-DF2 it grew the metal in 13 of 15 that did (7 if every adsorbate crowds every other, and 4 in RPBE), though two of those were only a Cu precursor's own decomposition. The count stayed at 13 until more of nitrogen's steps were added, which made it 14, but that came after these results had been seen, so the gain is no test. It grew the metal in just 2 of 12 more that had been set aside as poorer tests. It grew a conducting nitride in 2 of 10 that did, and only from 450 °C. Of 28 that gave an oxide, another nitride or nothing, it wrongly grew the conductor in 11 (4 with that crowding), and nothing in 14. With O₂ or O₃ as the only co-reactant, all 12 processes of Co, Cu, Ni and W really gave oxides, but it gave the metal in 7. It was off by a mean 122 K (23% of the absolute temperature; +89 K with its sign) in 11 lowest reported temperatures of growth, most of all on the nitrides, against 79 K for guessing their median. In 11 temperatures of decomposition, many only bounds and none on Cu or Ni, it was off by 264 K (51%; +264 K), or 135 K (26%; +84 K) with graphite, against 66 K. Those figures count as 650 °C the 2 that didn't grow below that, and the 7 that didn't decompose (1 with graphite).", "Against the tabulated enthalpies of 26 whole reactions of 12 precursors (halides, carbonyls and RuO₄), for each molecule of precursor, the mean absolute error was 1.57 eV (47% of the mean size) in rev-vdW-DF2, 1.59 (47%) in r²SCAN+rVV10, 1.94 (57%) in optB88-vdW and 1.76 (52%) in RPBE. Every one was too far uphill in every method, so the methods' spread doesn't show this error. VASP repeated three of them in all but RPBE, and was a further 0.05 to 0.36 eV uphill (2% to 13% of the error). In rev-vdW-DF2, 93 differences between them of over 0.3 eV (5.1 on average) were 15% off, and 95% had the right sign. So rev-vdW-DF2 missed our pass mark (0.5 eV and 15%). For 3 that burn two precursors' ligands, the mean absolute error was 5.53 eV (8.9% of the mean size) in rev-vdW-DF2, 4.46 (7.1%) in r²SCAN+rVV10, 5.67 (9.1%) in optB88-vdW and 4.88 (7.8%) in RPBE. So rev-vdW-DF2 missed our pass mark (the same).", "Against 15 barriers of small molecules on Ru, Rh, Ir and NiAl, derived from measurements (three are those of functionals that match molecular beams, one of them RPBE), the mean absolute error was 0.41 eV (46% of the mean size) in rev-vdW-DF2, 0.50 (55%) in r²SCAN+rVV10, 0.35 (39%) in optB88-vdW and 0.16 (18%) in RPBE. On average rev-vdW-DF2 put the 7 from the gas 0.56 eV (77%) too low, the 5 splittings on the surface 0.29 eV (31%) too low and the 3 recombinations 0.28 eV (22%) too high. In rev-vdW-DF2, 29 differences between them of over 0.2 eV (0.87 on average) were 58% off, and 86% had the right sign. So rev-vdW-DF2 missed our pass mark (0.2 eV and 25%, with differences under 50% off and 85% right in sign). RPBE met it. Trends between faces are barely tested. No measured case had a halogen, a precursor or a large ligand, or was on Mo or a silicide.", "Against 9 binding energies of H, O and small molecules on Ru, Rh and Ir, derived from measurements, the mean absolute error was 0.33 eV (29% of the mean size) in rev-vdW-DF2, 0.49 (43%) in r²SCAN+rVV10, 0.33 (29%) in optB88-vdW and 0.29 (25%) in RPBE. In rev-vdW-DF2, all of them were too strong. RPBE's error is mostly that of NH₃ and two alkanes, which it binds too weakly or not at all. So rev-vdW-DF2 missed our pass mark (0.2 eV and 25%, with differences under 50% off and 85% right in sign). Trends between faces are barely tested. No measured case had a halogen, a precursor or a large ligand, or was on Mo or a compound."], "this_network": {"fragments": 57, "steps": {"with a saddle": 86, "with no saddle on their lowest proposed path": 2, "with an estimated top": 3}, "layers": 16}, "how_steps_are_given": "All are for the bare face, and count from reactants that lie apart, so crowding changes them. A rate is the constant times each reactant's coverage, and a landing's is for one site at its dose's pressure. The lists of fastest steps rank only scissions, chosen transfers and desorption, and not additions or most other reverse steps, which may be faster.", "cycle": {"simulation": "rev-vdW-DF2's at 200 °C", "outcome": "unlimited growth, off the film's composition, with solid C favoured; the precursor by itself deposits more if its residues can form MoC", "its last cycle's balance for each Mo atom, to two figures, without traces but with side reactions, which an endless supply of gas can make huge": "Mo(N(CH3)2)4(g) + 2 SiH3N(CH3)2(g) → MoSi2(s) + 5.7 CH3NCH2(g) + 0.12 C2H2(g) + 0.3 HCN(g) + 6.4 H2(g)", "route": "One closed route along that cycle's net flows, for one unit of MoSi2. Others run beside it, so its net reaction needn't be the balance.", "net": {"reaction": "Mo(N(CH3)2)4(g) + 2 SiH3N(CH3)2(g) → MoSi2(s) + 6 CH3NCH2(g) + 6 H2(g)", "electronic energy, and free energy at 200, 300 and 400 °C with each gas at 1 bar, in eV": {"rev-vdW-DF2": [4.38, -2.48, -3.68, -4.88], "r²SCAN+rVV10": [5.15, -1.71, -2.91, -4.11], "optB88-vdW": [4.93, -1.94, -3.13, -4.34], "RPBE": [3.32, -3.55, -4.74, -5.95]}, "by_other_methods": {"about": "Enthalpy at 298 K, partly from measurement. The gases and the solid's free atoms are in each method, in Gaussians, with rev-vdW-DF2's vibrations. It has no spin–orbit coupling, whose lowering of a heavy atom would put deposition further downhill. No rate or simulation uses it. Against the tabulated enthalpies of 12 reductions of gaseous halides and oxides by H₂, the mean absolute error was 0.46 eV (20% of the mean size) in ωB97M-V, 0.55 (23%) in ωB97M(2) and 0.35 (15%) in CCSD(T). So ωB97M-V missed our pass mark (0.5 eV and 15%). On the 26 reactions by which the slabs' methods were checked, the mean absolute error was 0.72 eV (21% of the mean size) in ωB97M-V, 0.85 (25%) in ωB97M(2) and 0.32 (9.4%) in CCSD(T). On the 3 that burn ligands, the mean absolute error was 1.68 eV (2.7% of the mean size) in ωB97M-V, 1.68 (2.7%) in ωB97M(2) and 0.32 (2.1%) in CCSD(T) (on the 1 that gave a value). No scored case had Rh or Ir.", "enthalpy_at_25_°C_eV": {"CCSD(T)": 2.71, "ωB97M-V": 3.01, "ωB97M(2)": 3.37}}}, "doses": [{"dose": "Mo(N(CH3)2)4", "sum": "Mo(N(CH3)2)4(g) → Mo(N(CH3)2)* + 3 CH3NCH2(g) + 3/2 H2(g)", "steps": [{"step": "Mo(N(CH3)2)4(g) → Mo(N(CH3)2)4*", "rev-vdW-DF2": [-2.48, 0.0, 3.7, 3.6, 3.6], "r²SCAN+rVV10": [-2.72, 0.0, 3.7, 3.6, 3.6], "optB88-vdW": [-2.58, 0.0, 3.7, 3.6, 3.6], "RPBE": [0.01, 0.01, -6.3, -6.0, -5.7]}, {"step": "Mo(N(CH3)2)4* → Mo(N(CH3)2)3* + N(CH3)2*", "note": "Its lowest proposed path had no saddle. Any further barrier is the height of a pose on that path over the lowest one.", "rev-vdW-DF2": [-1.63, 9.1, 9.6, 9.9], "r²SCAN+rVV10": [-1.6, 0.05, 11.4, 11.5, 11.6], "optB88-vdW": [-1.4, 0.32, 8.6, 9.2, 9.6], "RPBE": [-0.83, 0.44, 7.3, 8.1, 8.7], "log10_prefactor": 12.0}, {"step": "Mo(N(CH3)2)3* → Mo(N(CH3)2)2* + N(CH3)2*", "rev-vdW-DF2": [-1.16, 0.05, 11.4, 11.6, 11.7], "r²SCAN+rVV10": [-1.22, 0.02, 11.8, 11.9, 12.0], "optB88-vdW": [-1.21, 0.0, 12.0, 12.1, 12.1], "RPBE": [-1.48, 0.0, 13.0, 13.1, 13.1], "bonds_at_the_saddle": "Mo–N 2.68 Å", "log10_prefactor": 12.1}, {"step": "Mo(N(CH3)2)2* → Mo(CH3NCH2)(N(CH3)2)* + H*", "times": "3", "rev-vdW-DF2": [-0.5, 0.58, 7.9, 8.8, 9.4], "r²SCAN+rVV10": [-0.48, 0.65, 7.2, 8.2, 8.9], "optB88-vdW": [-0.49, 0.64, 7.3, 8.3, 9.0], "RPBE": [-0.46, 0.64, 7.3, 8.3, 9.0], "bonds_at_the_saddle": "C–H 1.59 Å", "log10_prefactor": 13.9}, {"step": "Mo(CH3NCH2)(N(CH3)2)* → Mo(N(CH3)2)* + CH3NCH2*", "times": "3", "rev-vdW-DF2": [-0.23, 2.5, 4.4, 5.7], "r²SCAN+rVV10": [-0.32, 1.04, 2.2, 4.1, 5.5], "optB88-vdW": [-0.23, 1.03, 2.3, 4.2, 5.6], "RPBE": [-0.38, 0.97, 2.9, 4.8, 6.0], "bonds_at_the_saddle": "Mo–N 2.66 Å", "log10_prefactor": 13.3}, {"step": "Mo(N(CH3)2)* + N(CH3)2* → Mo(N(CH3)2)2*", "times": "2", "rev-vdW-DF2": [0.45, 0.98, 2.9, 4.7, 6.0], "r²SCAN+rVV10": [0.46, 1.01, 2.6, 4.5, 5.8], "optB88-vdW": [0.49, 0.96, 3.2, 5.0, 6.2], "RPBE": [0.73, 0.85, 4.4, 5.9, 7.0], "bonds_at_the_saddle": "Mo–N 3.44 Å", "log10_prefactor": 13.4}, {"step": "CH3NCH2* → CH3NCH2(g)", "times": "3", "rev-vdW-DF2": [2.3, 2.3, -5.1, -1.0, 1.9], "r²SCAN+rVV10": [2.45, 2.45, -6.7, -2.4, 0.7], "optB88-vdW": [2.28, 2.28, -4.9, -0.9, 2.0], "RPBE": [1.19, 1.19, 6.8, 8.8, 10.2], "log10_prefactor": 19.2}, {"step": "2 H* → H2*", "times": "3/2", "note": "Its top is the highest of several saddles.", "rev-vdW-DF2": [1.01, 1.18, 2.1, 4.3, 6.0], "r²SCAN+rVV10": [1.17, 1.29, 0.9, 3.4, 5.2], "optB88-vdW": [0.96, 1.14, 2.5, 4.7, 6.3], "RPBE": [0.86, 1.11, 2.8, 5.0, 6.5], "bonds_at_the_saddle": "H–H 0.76 Å", "log10_prefactor": 14.8}, {"step": "H2* → H2(g)", "times": "3/2", "rev-vdW-DF2": [0.06, 0.06, 11.4, 11.4, 11.3], "r²SCAN+rVV10": [0.05, 0.05, 11.5, 11.4, 11.4], "optB88-vdW": [0.07, 0.07, 11.3, 11.2, 11.2], "RPBE": [-0.01, 0.0, 12.2, 12.0, 11.8], "log10_prefactor": 11.9}]}, {"dose": "SiH3N(CH3)2", "sum": "Mo(N(CH3)2)* + 2 SiH3N(CH3)2(g) → MoSi2(s) + 3 CH3NCH2(g) + 9/2 H2(g)", "steps": [{"step": "SiH3N(CH3)2(g) → SiH3N(CH3)2*", "times": "2", "rev-vdW-DF2": [-1.5, 0.0, 5.0, 4.9, 4.9], "r²SCAN+rVV10": [-1.64, 0.0, 5.0, 4.9, 4.9], "optB88-vdW": [-1.41, 0.0, 5.0, 4.9, 4.9], "RPBE": [-0.54, 0.0, 5.0, 4.9, 4.4]}, {"step": "SiH3N(CH3)2* → SiH2N(CH3)2* + H*", "times": "2", "note": "Its lowest proposed path had no saddle. Any further barrier is the height of a pose on that path over the lowest one.", "rev-vdW-DF2": [-0.7, 0.0, 13.0, 13.1, 13.1], "r²SCAN+rVV10": [-0.7, 0.0, 13.0, 13.0, 13.1], "optB88-vdW": [-0.73, 0.0, 13.0, 13.1, 13.1], "RPBE": [-0.73, 0.0, 13.0, 13.1, 13.1], "log10_prefactor": 13.1}, {"step": "SiH2N(CH3)2* → SiHN(CH3)2* + H*", "times": "2", "rev-vdW-DF2": [-0.18, 0.71, 6.0, 7.3, 8.2], "r²SCAN+rVV10": [-0.24, 0.68, 6.4, 7.5, 8.4], "optB88-vdW": [-0.11, 0.74, 5.7, 7.0, 7.9], "RPBE": [-0.15, 0.7, 6.2, 7.4, 8.3], "bonds_at_the_saddle": "Si–H 1.87 Å", "log10_prefactor": 13.5}, {"step": "SiHN(CH3)2* → SiN(CH3)2* + H*", "times": "2", "rev-vdW-DF2": [-0.37, 0.49, 8.3, 9.2, 9.8], "r²SCAN+rVV10": [-0.38, 0.51, 8.0, 8.9, 9.6], "optB88-vdW": [-0.38, 0.47, 8.5, 9.3, 9.9], "RPBE": [-0.4, 0.48, 8.4, 9.2, 9.8], "bonds_at_the_saddle": "Si–H 2.96 Å", "log10_prefactor": 13.4}, {"step": "SiN(CH3)2* → N(CH3)2* + Si*", "times": "2", "rev-vdW-DF2": [0.06, 1.08, 0.4, 2.3, 3.7], "r²SCAN+rVV10": [0.1, 1.19, -0.8, 1.4, 2.9], "optB88-vdW": [0.12, 1.08, 0.4, 2.3, 3.7], "RPBE": [0.41, 1.5, -4.1, -1.3, 0.6], "bonds_at_the_saddle": "N–Si 2.24 Å", "log10_prefactor": 11.9}, {"step": "Mo(N(CH3)2)* → Mo* + N(CH3)2*", "rev-vdW-DF2": [0.37, 1.36, -2.0, 0.5, 2.2], "r²SCAN+rVV10": [0.41, 1.45, -3.0, -0.3, 1.6], "optB88-vdW": [0.38, 1.36, -2.1, 0.5, 2.2], "RPBE": [0.8, 1.55, -4.0, -1.2, 0.8], "bonds_at_the_saddle": "Mo–N 3.36 Å", "log10_prefactor": 12.5}, {"step": "Mo* → Mo(s)", "reaction_energy_eV": {"rev-vdW-DF2": -1.62, "r²SCAN+rVV10": -1.6, "optB88-vdW": -1.6, "RPBE": -1.41}}, {"step": "1/2 Mo(s) + Si* → 1/2 MoSi2(s)", "times": "2", "reaction_energy_eV": {"rev-vdW-DF2": -0.9, "r²SCAN+rVV10": -0.98, "optB88-vdW": -0.83, "RPBE": -0.88}}, {"step": "Mo(N(CH3)2)* + N(CH3)2* → Mo(N(CH3)2)2*", "times": "3", "values": "as above"}, {"step": "Mo(N(CH3)2)2* → Mo(CH3NCH2)(N(CH3)2)* + H*", "times": "3", "values": "as above"}, {"step": "Mo(CH3NCH2)(N(CH3)2)* → Mo(N(CH3)2)* + CH3NCH2*", "times": "3", "values": "as above"}, {"step": "CH3NCH2* → CH3NCH2(g)", "times": "3", "values": "as above"}, {"step": "2 H* → H2*", "times": "9/2", "values": "as above"}, {"step": "H2* → H2(g)", "times": "9/2", "values": "as above"}]}]}, "competing_reactions": {"fastest_steps_of_each_reactant_and_ligand": {"Mo(N(CH3)2)4*": [{"step": "Mo(N(CH3)2)4* → Mo(N(CH3)2)3* + N(CH3)2*", "values": "as above"}, {"step": "Mo(N(CH3)2)4* → Mo(CH3NCH2)(N(CH3)2)3* + H*", "rev-vdW-DF2": [-0.48, 0.99, 4.1, 5.7, 6.8], "r²SCAN+rVV10": [-0.49, 1.07, 3.3, 5.0, 6.2], "optB88-vdW": [-0.29, 1.05, 3.5, 5.2, 6.4], "RPBE": [0.35, 1.17, 2.2, 4.1, 5.5], "bonds_at_the_saddle": "C–H 1.61 Å", "log10_prefactor": 14.4}, {"step": "Mo(N(CH3)2)4* → Mo(N(CH3)2)4(g)", "rev-vdW-DF2": [2.48, 2.48, -3.5, 0.8, 3.9], "r²SCAN+rVV10": [2.72, 2.72, -6.1, -1.3, 2.0], "optB88-vdW": [2.58, 2.58, -4.6, -0.1, 3.1], "RPBE": [-0.01, 0.0, 13.0, 13.1, 13.1], "log10_prefactor": 22.6}], "SiH3N(CH3)2*": [{"step": "SiH3N(CH3)2* → SiH2N(CH3)2* + H*", "values": "as above"}, {"step": "SiH3N(CH3)2* → N(CH3)2* + SiH3*", "note": "In DFT further bonds parted beyond its top.", "rev-vdW-DF2": [-0.88, 0.52, 6.0, 7.0, 7.7], "r²SCAN+rVV10": [-0.83, 0.58, 5.3, 6.4, 7.2], "optB88-vdW": [-0.94, 0.49, 6.3, 7.2, 7.9], "RPBE": [-0.58, 0.64, 4.7, 5.9, 6.7], "bonds_at_the_saddle": "N–Si 2.43 Å", "log10_prefactor": 11.5}, {"step": "SiH3N(CH3)2* → SiH3N(CH3)2(g)", "rev-vdW-DF2": [1.5, 1.5, 1.9, 4.6, 6.5], "r²SCAN+rVV10": [1.64, 1.64, 0.4, 3.3, 5.4], "optB88-vdW": [1.41, 1.41, 2.9, 5.4, 7.1], "RPBE": [0.54, 0.54, 12.2, 13.0, 13.1], "log10_prefactor": 17.8}], "N(CH3)2*": [{"step": "N(CH3)2* → CH3NCH2* + H*", "rev-vdW-DF2": [-0.28, 1.46, -1.0, 1.5, 3.2], "r²SCAN+rVV10": [-0.34, 1.46, -1.1, 1.4, 3.2], "optB88-vdW": [-0.23, 1.58, -2.3, 0.4, 2.3], "RPBE": [-0.11, 1.4, -0.4, 2.0, 3.7], "bonds_at_the_saddle": "C–H 1.42 Å", "log10_prefactor": 14.3}]}, "the_precursor_alone": {"gases_given_off_less_taken_up_per_nm2": {"CH3NCH2(g)": 460, "H2(g)": 320, "Mo(N(CH3)2)4(g)": -130, "HCN(g)": 42, "C2H2(g)": 18, "C2H4(g)": 0.43}, "left_on_each_nm2": {"CHC*": 2.0, "CH*": 0.15, "C*": 0.15, "CN*": 0.14, "C2*": 0.11}, "one_of_its_routes": "Mo(N(CH3)2)4(g) → Mo(s) + 4 CH3NCH2(g) + 2 H2(g)", "steps": [{"step": "Mo(N(CH3)2)4(g) → Mo(N(CH3)2)4*", "values": "as above"}, {"step": "Mo(N(CH3)2)4* → Mo(N(CH3)2)3* + N(CH3)2*", "values": "as above"}, {"step": "Mo(N(CH3)2)3* → Mo(N(CH3)2)2* + N(CH3)2*", "values": "as above"}, {"step": "Mo(N(CH3)2)2* → Mo(CH3NCH2)(N(CH3)2)* + H*", "times": "4", "values": "as above"}, {"step": "Mo(CH3NCH2)(N(CH3)2)* → Mo(N(CH3)2)* + CH3NCH2*", "times": "4", "values": "as above"}, {"step": "Mo(N(CH3)2)* → Mo* + N(CH3)2*", "values": "as above"}, {"step": "Mo(N(CH3)2)* + N(CH3)2* → Mo(N(CH3)2)2*", "times": "3", "values": "as above"}, {"step": "CH3NCH2* → CH3NCH2(g)", "times": "4", "values": "as above"}, {"step": "2 H* → H2*", "times": "2", "values": "as above"}, {"step": "H2* → H2(g)", "times": "2", "values": "as above"}, {"step": "Mo* → Mo(s)", "values": "as above"}]}, "by_thermodynamics": {"Mo(N(CH3)2)4": {"reaction": "11/7 Mo5Si3(s) + Mo(N(CH3)2)4(g) → 6/7 MoSi2(s) + Si3N4(s) + 8 MoC(s) + 12 H2(g)", "electronic energy, and free energy at 200, 300 and 400 °C with each gas at 1 bar, in eV": {"rev-vdW-DF2": [-5.93, -13.85, -14.94, -16.07], "r²SCAN+rVV10": [-5.42, -13.34, -14.43, -15.56], "optB88-vdW": [-6.25, -14.17, -15.27, -16.4], "RPBE": [-1.61, -9.53, -10.62, -11.75]}}, "SiH3N(CH3)2": {"reaction": "0.6071 Mo5Si3(s) + SiH3N(CH3)2(g) → 1.036 MoSi2(s) + 1/4 Si3N4(s) + 2 MoC(s) + 9/2 H2(g)", "electronic energy, and free energy at 200, 300 and 400 °C with each gas at 1 bar, in eV": {"rev-vdW-DF2": [-1.51, -3.78, -4.09, -4.43], "r²SCAN+rVV10": [-1.34, -3.61, -3.93, -4.26], "optB88-vdW": [-1.42, -3.69, -4.01, -4.34], "RPBE": [-0.29, -2.55, -2.87, -3.2]}}}, "decomposition_in_the_gas": {"method": "Single points in Gaussian bases in our DFT code, on PBE0-D3(BJ) structures, for the single steps that a search with the learned potential OrbMol-v2 found likeliest. Saddles have transition-state theory's rates, and bonds that break without one a ceiling, from rejoining at every collision. Surfaces, chains and routes of several steps aren't counted, and can be far faster. Against 5 measured rates of silanes' and aluminium alkyls' eliminations at high pressure, the rates were off by a mean factor of 18.1 in ωB97M-V, 19.8 in PBE0-D3(BJ) and 86.0 in r²SCAN-D4. So ωB97M-V missed our pass mark (tenfold, with differences under 50% off and 85% right in sign). No transition metal's rate was checked, nor the slowing at low pressure. These rates aren't in the simulation.", "Mo(N(CH3)2)4": {"fastest_at_400_°C": "Mo(N(CH3)2)4 → Mo(N(CH3)2)3(CH3N) + CH3", "log10 of a ceiling on the calculated channels' forward rate per second at 200, 300 and 400 °C": {"ωB97M-V": [-1.0, 2.5, 5.1], "PBE0-D3(BJ)": [0.7, 4.1, 6.2], "r²SCAN-D4": [4.8, 6.6, 6.8], "ωB97M(2)": [0.7, 4.1, 6.2]}}, "SiH3N(CH3)2": {"fastest_at_400_°C": "SiH3N(CH3)2 → SiHN(CH3)2 + H2", "log10 of the calculated channels' forward rate per second at 200, 300 and 400 °C": {"ωB97M-V": [-14.8, -9.8, -6.3], "PBE0-D3(BJ)": [-13.4, -8.7, -5.3], "r²SCAN-D4": [-12.9, -8.3, -4.9], "ωB97M(2)": [-15.8, -10.6, -7.0], "CCSD(T)": [-15.0, -10.0, -6.5]}}}}, "simulated_growth": {"about": "Simulated every 25 °C. Growth is the metal's atoms a nm² in the last cycle, and counts from 0.15. That deposit may then still be changing, by tenfold or more. What one reactant deposits otherwise is named at about that share, and etching is a net loss of the metal. Such rates assume an endless supply of gas. Self-limited growth needn't be saturated, since the cycle may clear the residues that stop a reactant by itself. A window is where growth is self-limited, the metal's share of the deposit is within 9 at.% of the film's, the precursor doesn't go on depositing with its residues, and no foreign solid is named. One is named only if it's favoured at the end of every dose (in unlimited growth, of the precursor's), among the elements and the incomplete set of compounds, nearly all binary, that were calculated. The face also has to hold over one atom a nm² of each of its foreign elements, even if only in whole ligands, so a solid may be favoured within a window too. Of several, the one that gains most for each of its atoms is named, though another may be more stable. All four functionals put every checked deposition from a halide, a carbonyl or RuO4 too far uphill, by about half of its enthalpy's mean size, so a lack of growth, or etching, may be false even where they agree.", "doubt": "Any metal from the precursor by itself grows at this compound face's rates, though it would soon cover the face, so such growth may be false. The precursor's carbon has no sink in the model's main runs, so any that stays shuts the face, and limits the growth by assumption. A lack of deposition by the precursor alone, or a window's upper end, is therefore no sign that it's stable.", "rev-vdW-DF2": {"Mo in a cycle": [0, 0.016, 0.24, 1.1, 9.3, 41, 120], "Si in a cycle": [0, 0.031, 0.49, 2.2, 19, 83, 240], "Mo from the precursor alone, with no sink for its carbon": [0, 0.005, 0.17, 0.97, 9.0, 44, 120], "the same if its residues can form solids": [0, 0.005, 0.21, 1.9, 19, 110, 470], "Mo from the precursor alone, if its residues can form solids, and its carbon graphite, with no barrier": [0, 0.005, 0.21, 1.9, 19, 110, 480], "still_changing_in_the_last_cycle": "100 °C", "C left in broken ligands by its first dose": [5.7, 0.22, 0.87, 3.6, 4.6, 4.7, 4.7], "at_175_°C_where_the_cycles_give_no_growth": {"left_on_each_nm2": {"Si*": 18, "Mo(N(CH3)2)*": 3.1, "CH*": 0.98, "Mo(CH3NCH2)*": 0.16}, "most_limiting_step": "Mo(N(CH3)2)* → Mo* + N(CH3)2*, in the dose and purge of SiH3N(CH3)2. Its barrier on the bare face is 1.36 eV. Made ten times faster both ways, it raises the growth a few cycles later from 0.098 to 0.3, the most of 21 tried that pile up no residue. It makes a bare adatom, which real growth may not need."}}, "r²SCAN+rVV10": {"°C": [100, 150, 200, 250, 300, 350, 400], "Mo in a cycle": [0, 0, 0.087, 0.47, 2.5, 28, 170], "Si in a cycle": [0, 0.055, 0.17, 0.94, 4.9, 56, 330], "Mo from the precursor alone, with no sink for its carbon": [0, 0, 0.032, 0.39, 1.6, 24, 170], "the same if its residues can form solids": [0, 0, 0.032, 0.67, 6.2, 46, 290], "Mo from the precursor alone, if its residues can form solids, and its carbon graphite, with no barrier": [0, 0, 0.032, 0.67, 6.2, 46, 290], "C left in broken ligands by its first dose": [3.7, 0.17, 0.078, 0.92, 4.3, 4.5, 4.5], "at_200_°C_where_the_cycles_give_no_growth": {"left_on_each_nm2": {"Si*": 18, "Mo(N(CH3)2)*": 3.5, "CH*": 0.68, "H*": 0.14}, "most_limiting_step": "Mo(N(CH3)2)* → Mo* + N(CH3)2*, in the dose and purge of SiH3N(CH3)2. Its barrier on the bare face is 1.45 eV. Made ten times faster both ways, it raises the growth a few cycles later from 0.087 to 0.51, the most of 19 tried that pile up no residue. It makes a bare adatom, which real growth may not need."}}, "optB88-vdW": {"°C": [100, 150, 200, 250, 300, 350, 400], "Mo in a cycle": [0, 0.015, 0.31, 0.55, 8.3, 58, 190], "Si in a cycle": [0.017, 0.03, 0.62, 1.1, 17, 120, 380], "Mo from the precursor alone, with no sink for its carbon": [0, 0, 0.18, 0.51, 6.7, 57, 190], "the same if its residues can form solids": [0, 0, 0.21, 0.58, 8.9, 80, 310], "Mo from the precursor alone, if its residues can form solids, and its carbon graphite, with no barrier": [0, 0, 0.21, 0.58, 8.9, 80, 310], "C left in broken ligands by its first dose": [4.8, 0.16, 0.62, 3.0, 4.2, 4.0, 3.7], "at_175_°C_where_the_cycles_give_no_growth": {"left_on_each_nm2": {"Si*": 14, "Mo(N(CH3)2)*": 3.5, "CH*": 0.37, "CN*": 0.21}, "most_limiting_step": "Mo(N(CH3)2)* → Mo* + N(CH3)2*, in the dose and purge of SiH3N(CH3)2. Its barrier on the bare face is 1.36 eV. Made ten times faster both ways, it raises the growth a few cycles later from 0.11 to 0.43, the most of 15 tried that pile up no residue. It makes a bare adatom, which real growth may not need."}}, "RPBE": {"°C": [100, 150, 200, 250, 300, 350, 400], "Mo in a cycle": [0, 0, 0, 0, 0, 0, 0], "Si in a cycle": [0, 0, 0, 0, 0, 0, 0], "Mo from the precursor alone, with no sink for its carbon": [0, 0, 0, 0, 0, 0, 0], "Mo from the precursor alone, if its residues can form solids, and its carbon graphite, with no barrier": [0, 0, 0, 0, 0, 0, 0], "still_changing_in_the_last_cycle": "150 °C", "C left in broken ligands by its first dose": [0, 0, 0, 0, 0, 0, 0], "at_400_°C_where_the_cycles_give_no_growth": {"left_on_each_nm2": {"Si*": 17}}}, "rev-vdW-DF2, if every adsorbate crowds every other": {"50 to 75 °C": "no growth of Mo5Si3", "100 to 175 °C": "no growth of Mo5Si3, with solid C favoured", "200 to 225 °C": "no growth of Mo5Si3, with solid Si3N4 favoured", "250 °C": "no growth of Mo5Si3, with solid Si3N4 favoured; the precursor by itself deposits more if its residues can form Mo2N", "275 °C": "unlimited growth, with solid C favoured; the precursor by itself deposits more if its residues can form Mo2N", "300 °C": "unlimited growth, off the film's composition, with solid C favoured; the precursor by itself deposits more if its residues can form Mo2C", "325 to 400 °C": "unlimited growth, off the film's composition, with solid C favoured", "425 to 450 °C": "unlimited growth, with solid C favoured", "475 to 500 °C": "unlimited growth, off the film's composition, with solid C favoured; the precursor by itself deposits more if its residues can form Mo2C", "525 to 575 °C": "no growth of Mo5Si3; the precursor by itself deposits more if its residues can form MoC", "600 to 650 °C": "no growth of Mo5Si3"}}, "one_simulated_cycle": {"about": "Only the largest amounts are given.", "doses": [{"dose": "Mo(N(CH3)2)4", "gases_given_off_less_taken_up": {"CH3NCH2(g)": 0.81, "H2(g)": 0.34, "Mo(N(CH3)2)4(g)": -0.24, "C2H2(g)": 0.027, "HCN(g)": 0.021}, "left_after_its_purge": {"Si*": 18, "CH*": 3.2, "Mo(N(CH3)2)*": 1.3, "Mo(CH3NCH2)*": 0.094, "C2H2*": 0.088}, "change_in_solids": {"MoSi2(s)": 0.085}}, {"dose": "SiH3N(CH3)2", "gases_given_off_less_taken_up": {"H2(g)": 1.2, "CH3NCH2(g)": 0.58, "SiH3N(CH3)2(g)": -0.49, "HCN(g)": 0.051, "C2H4(g)": 0.0059}, "left_after_its_purge": {"Si*": 18, "CH*": 3.2, "Mo(N(CH3)2)*": 0.99, "CN*": 0.28, "Mo(CH3NCH2)*": 0.23, "C2H2*": 0.11}, "change_in_solids": {"MoSi2(s)": 0.16}}]}, "simulated_window_up_to_400_°C": {"rev-vdW-DF2": "none", "r²SCAN+rVV10": "none", "optB88-vdW": "none", "RPBE": "none", "agreement": "No functional has one.", "rev-vdW-DF2, if every adsorbate crowds every other": "none"}}